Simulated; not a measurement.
{"formula": "RbCuCl3", "space_group": "C2/c", "property": "Bader charges", "method": {"name": "r²SCAN+U (U = 3 eV on Cu), with Bader's analysis of the density", "program": "our DFT code", "known_error": "In our tests on over 100 crystals, our DFT code's and VASP's mean charges of an element differed by 0.01 e in the median, and by about 0.3 e at most, in perchlorates, where our DFT code's match a calculation with all the electrons."}, "notes": ["Sites are numbered by element in the order of the structure's list, and are given only where an element's atoms differ by 0.05 e or more.", "A Bader charge is not an oxidation state: in a salt it's usually smaller, and in an alloy it also counts how the atoms share the space.", "Our own script averages the atoms' charges, and gives any maximum of the density on a bond between two like atoms of a non-metal or metalloid to those atoms.", "The remaining notes are on the crystal's structure and ground state.", "A measured crystal that otherwise matches it is reported with a distortion to a lower symmetry, which the calculated one lacks.", "In our tests on five chlorides and bromides, the gap in r²SCAN with a U was up to 1.5 eV too narrow.", "r²SCAN+U can choose the wrong magnetic order, or give one to a crystal that really has none."], "values": {"mean_charges_e": {"Rb": 0.89, "Cu": 1.01, "Cl": -0.63}, "charges_of_unlike_sites_e": {"Cl1": -0.59, "Cl2": -0.66, "Cl3": -0.65}, "mean_basin_volumes_Å3": {"Rb": 28.6, "Cu": 10.8, "Cl": 30.0}}, "structure": {"cell": {"a": 12.107, "b": 6.933, "c": 12.351, "beta": 91.77}, "sites": [["Rb", "8f", 0.1666, 0.4769, 0.3726], ["Cu", "4a", 0, 0, 0], ["Cu", "4e", 0, 0.9528, 0.25], ["Cl", "8f", 0.0734, 0.1948, 0.1402], ["Cl", "8f", 0.084, 0.2771, 0.6468], ["Cl", "8f", 0.162, 0.0198, 0.9106]], "relaxed_in": "r²SCAN+U (U = 3 eV on Cu)", "starting_structure": "a measured one from the Crystallography Open Database"}, "ground_state": {"method": "r²SCAN+U", "program": "our DFT code", "energy_above_hull_meV_per_atom": 0, "magnetic_order": "antiferromagnetic"}, "notes_on_the_results": {"notes": ["The remaining notes are on the crystal's structure and ground state.", "The crystal's relaxation began in space group C2 with 20 atoms in the primitive cell, and ended within 0.03 Å of the higher symmetry of space group C2/c."]}, "run_times": {"this_property": ["Our DFT code, r²SCAN+U single point with Bader charges (40 atoms, 54 k-points, spin-polarised): 4.0 min on 16 vCPUs (AMD EPYC)."]}}